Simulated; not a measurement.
{"formula": "Tl3CaMn2Cl9", "space_group": "P-3m1", "property": "effective masses", "method": {"name": "r²SCAN+U+rVV10 without spin–orbit coupling or phonons, as the bare bands' conductivity masses, averaged over each edge's carriers at 300 K", "program": "The DFT code and BoltzTraP2 26.3.1"}, "notes": ["A carrier's mass is the harmonic mean over directions.", "The distance to the next band is the least at one k-point, among the states within 0.1 eV of the edge.", "Spin–orbit coupling on its heavy atoms can change the masses markedly.", "Spin–orbit coupling splits a degenerate valence top, and can make the holes' density-of-states mass lighter.", "The moments are held in their order, which a real crystal may have lost at 300 K. Another order, even of nearly the same energy, can halve or double a heavy mass.", "These masses can depend strongly on the U, and with the same U two codes differed by a quarter in one of our tests. Real carriers in such a crystal may hop as small polarons, which are left out.", "The remaining notes are on the crystal's structure and ground state.", "In our tests on five chlorides and bromides, the gap in r²SCAN with a U was up to 1.5 eV too narrow.", "With spin–orbit coupling a gap in r²SCAN+U+rVV10 is usually too narrow, so it needn't be nearer the real one than the gap without.", "r²SCAN+U+rVV10 can choose the wrong magnetic order, or give one to a crystal that really has none."], "caution": "Some of these results are doubtful; see the notes after them.", "structure": {"cell": {"a": 7.179, "c": 8.884}, "sites": [["Tl", "1a", 0, 0, 0], ["Tl", "2d", "1/3", "2/3", 0.3125], ["Ca", "1b", 0, 0, 0.5], ["Mn", "2d", "1/3", "2/3", 0.8383], ["Cl", "3e", 0.5, 0, 0], ["Cl", "6i", 0.1705, 0.8295, 0.6781]], "relaxed_in": "r²SCAN+U+rVV10 (U = 1.7 eV on Mn)", "starting_structure": "a calculated one from the Alexandria database"}, "values": {"electron_mass_mₑ": 0.47, "electron_density_of_states_mass_mₑ": 0.99, "effective_density_of_conduction_states_at_300_K_per_cm3": 2.5e+19, "conduction_bottom_at": "L", "distance_to_the_next_conduction_band_of_its_spin_eV": 0.3, "hole_mass_mₑ": 7.1, "hole_masses_by_direction_mₑ": {"in the ab plane": 5.3, "along c": 21}, "hole_density_of_states_mass_mₑ": 12, "effective_density_of_valence_states_at_300_K_per_cm3": 1.1e+21, "valence_top_at": "A", "distance_to_the_next_valence_band_of_its_spin_eV": 0.0}, "ground_state": {"method": "r²SCAN+U+rVV10", "program": "dft", "energy_above_hull_meV_per_atom": 31, "magnetic_order": "antiferromagnetic"}, "notes_on_the_results": {"notes": ["Two bands of one spin meet at the valence top, to within 5 meV.", "The remaining notes are on the crystal's structure and ground state.", "In rougher runs, whose k-points may differ, another magnetic order lies only 0.3 meV per Mn above the one that is given, and has a gap in r²SCAN+U+rVV10 that is about 0.3 eV narrower."], "on_the_method": {"known_error": "We have no test on magnets or on bands as narrow as its holes', whose masses depend strongly on the functional and the U, and whose real carriers often hop as small polarons."}}, "run_times": {"this_property": ["r²SCAN+U+rVV10 single point with band energies, 6 runs (15 atoms, 135 k-points, spin-polarised): from 20 s (bands at 24 k-points) to 2.5 min (bands at 320 k-points) on 16 vCPUs, summing to 7.8 min.", "BoltzTraP2, band interpolation and Boltzmann transport (15 atoms, 8 bands, 466 irreducible k-points): 10 s on 4 vCPUs (Intel Xeon).", "Together these used 2.1 vCPU-hours."]}}